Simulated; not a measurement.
{"what": "Modifying a surface, as before an etch: added F, on bare Al(110)", "coverage": "2 F atoms in the cell, which is 2.2 per nm², or 1/4 for each (1×1) cell of the unreconstructed face", "series": "The coverage changes, through 1, 2, 4, 6, 8, 12, 16 and 24 in the cell.", "method": "Plane-wave PAW DFT in our DFT code, with a smooth cutoff centred on 570 eV, a shifted 3×4 mesh, a dipole correction, and Gaussian smearing of 0.2 eV, extrapolated to zero. Slabs and gases were relaxed in r²SCAN+rVV10. RPBE and rev-vdW-DF2 are single points on the r²SCAN+rVV10 structures and lattice, and of those only rev-vdW-DF2 has dispersion. The cell keeps the untreated lattice, so a modified layer can be strained. Energies have no zero-point, thermal or spin–orbit terms, and none is a barrier. Each slab's energy had a search for lower electronic states, spin-polarised ones included. Each gas is the lowest of a few shapes, in each functional's own lowest spin, which needn't be the measured ground state.", "starting_surface": "Al₆₄, over 90.0 Å². The slab was cut from the bulk crystal, with 8 atomic layers. The lowest 3 are held at the bulk's places.", "search": "Basin hopping with short anneals, on the learned potentials PET-MAD-XS and PET-MAD-S (1.6), which have no spin, tried 5,475 structures, with the added atoms on the surface, in its bonds and beneath it. The lowest structures with other added elements were also tried here, first on a learned potential. The surface's own atoms could move, but none was added or lost. A structure didn't count if a molecule had come off, if two like added atoms had bonded, if one lay among the held atoms, or if it stood over 6 Å above the starting top. DFT calculated 16 of them and relaxed 7, with PET-MAD-S choosing the optimiser's steps. DFT ranked them without spin, apart from the few that had a search for lower states. The lowest in this cell needn't be the real surface's form, nor one that it can reach.", "known_errors": "This kind's check against measurements passed for structures, and missed for energies and levels. In r²SCAN+rVV10, 25 bond lengths of adatoms on metals, Si and Ge were off by a mean 1.3% (0.03 Å), and the commonest site was right in all 30 layers, though for I on Ni(100) the lowest structure was a rebuilt one, and not the measured overlayer. It overbound H, O, Cl and I on metals by a mean 12% of the bond to the free atom (0.41 eV in 14 cases, against a mark of 8%), and by 28% in the four with a halogen. On those 14, rev-vdW-DF2 erred by 12% and RPBE by 5%. They take the lowest calculated coverage, which can be below the measured one. In r²SCAN+rVV10, eight changes of a work function, ionisation energy or electron affinity were off by a mean 38% (0.51 eV, against a mark of 25%), and 11 of 12 measured signs were right. The largest error was 87% (2.6 eV), for O on diamond, where the search found a rebuilt layer that the real surface needn't have. Against nine measured enthalpies of reactions among main-group gases, the bare electronic energies were off by a mean 2% (0.16 eV) in r²SCAN+rVV10, 8% in RPBE, 5% in rev-vdW-DF2 and 2% in HSE06. Against four of tungsten's fluorides, which also lack spin–orbit coupling, r²SCAN+rVV10 overbound by a mean 7% (0.9 eV). Removal energies haven't been checked against measurements, and aren't etch rates. They can jump by several eV between coverages, with how well the hole heals. Of about 1,600 whose remaining atoms another calculation also reached, a fifth were over 10% lower with the rest in its lowest known form. RPBE's removal energies can be far below the others'. In one test each on Si, TiN and HfO₂, relaxing the slabs in RPBE at its own volume raised them by 1, 5 and 19% (up to 0.65 eV), which closed under a fifth of that difference. A second search, twice as hard and from another seed, ended over 0.05 eV a cell above or below the first in 3 of 78 plain overlayers, and in 33 of 76 rebuilt layers. Those 33 differed by a median 3% of the mean reaction energy (0.04 eV), and four by over 10%. On the same structures and one k-point, VASP differed from our DFT code by a mean 0.7% in both 173 reaction energies (0.01 eV) and 100 removal energies (0.03 eV).", "lowest_structure_in_r²SCAN+rVV10": "The added atoms lie on the surface, and break none of its back bonds.", "reaction_energies_eV (negative is downhill)": [{"reaction": "1/2 F₂(g) → F(surface)", "mean_from_the_starting_surface": {"r²SCAN+rVV10": -4.54, "RPBE": -4.13, "rev-vdW-DF2": -4.32}, "methods_on_its_sign": "they agree", "mean_from_1_to_2_in_the_cell": {"r²SCAN+rVV10": -4.52, "RPBE": -4.1, "rev-vdW-DF2": -4.29}}, {"reaction": "F(g) → F(surface)", "mean_from_the_starting_surface": {"r²SCAN+rVV10": -5.4, "RPBE": -5.11, "rev-vdW-DF2": -5.49}, "methods_on_its_sign": "they agree"}, {"reaction": "HF(g) → F(surface) + 1/2 H₂(g)", "mean_from_the_starting_surface": {"r²SCAN+rVV10": -1.73, "RPBE": -1.43, "rev-vdW-DF2": -1.61}, "methods_on_its_sign": "they agree"}], "taking_off_an_atom": {"about": "The energy to take one atom of the surface into the gas, alone or with ligands from within 5 Å. PET-MAD-S ranked up to 12 unlike atoms that have enough within that reach, mostly with only their own and the nearest others, and DFT relaxed what the easiest of those left behind. That had no further search, so each value is an upper bound on its reaction's energy in this cell. A lone atom was taken from a modified site. Bonds and moves are net changes, since a like atom can drop into the hole. Only these products were tried.", "from_this_surface": [{"leaves_as": "AlF(g)", "its_unpaired_electrons_in_r²SCAN+rVV10": 0, "energy_eV": {"r²SCAN+rVV10": 2.38, "RPBE": 1.6, "rev-vdW-DF2": 1.79}, "methods_on_the_sign": "they agree", "bonds_cut": {"Al–Al": 7, "Al–F": 1}, "its_ligands": "It had none of its 1 ligand, and took 1 from other atoms.", "atoms_tried": 5, "largest_move_of_the_rest_Å": 0.19}], "from_the_starting_surface": [{"leaves_as": "Al(g)", "its_unpaired_electrons_in_r²SCAN+rVV10": 1, "energy_eV": {"r²SCAN+rVV10": 3.92, "RPBE": 3.27, "rev-vdW-DF2": 3.48}, "methods_on_the_sign": "they agree", "bonds_cut": {"Al–Al": 7}, "atoms_tried": 3, "largest_move_of_the_rest_Å": 0.09}]}, "the_modified_layer": {"about": "All in r²SCAN+rVV10, as means over each group. For the surface's own atoms, two numbers are the values before and after the modification. Bonds are judged by distance. A back bond joins two of the starting surface's atoms, other than H and terminal groups, and counts as broken once it's 25% longer or another atom has gone into it. ICOHP (more negative for a stronger covalent bond, and not a bond energy) and the bond order ICOBI come from our DFT code's own, still provisional projection, and compare only between bonds of the same elements. Bader's charges are left out where their basins are in doubt. Löwdin's depend on the projection, and show only trends.", "added_atoms": [{"atoms": "2 F, bonded to 1 Al", "height_over_those_Å": 1.66, "Bader_charge_e": -0.91, "Löwdin_charge_e": -0.52, "F–Al": {"length_Å": 1.664, "ICOHP_eV": -7.08, "ICOBI": 0.61}}], "lowest_and_highest_added_atom_over_the_starting_top_Å": [1.82, 1.82], "mean_distance_to_the_nearest_like_added_atom_Å": {"F": 4.93}, "the_surface's_atoms": [{"atoms": "2 Al, bonded to 1 F of the added atoms", "rise_Å": 0.16, "Bader_charge_e": [-0.07, 0.98], "change_of_Löwdin_charge_e": 0.56, "back_bonds_an_atom": {"before": 7.0, "kept": 7.0}, "kept_back_bonds": {"to": "Al", "length_Å": [2.789, 2.856], "ICOHP_eV": [-2.21, -1.93], "ICOBI": [0.37, 0.285]}}], "broken_back_bonds_in_the_cell": 0}, "levels_eV": {"work_function_before_and_after": {"r²SCAN+rVV10": [4.18, 5.18], "RPBE": [4.03, 5.01], "rev-vdW-DF2": [4.26, 5.24]}, "its_change": {"r²SCAN+rVV10": 1.0, "RPBE": 0.98, "rev-vdW-DF2": 0.98}}, "other_structures": {"others_that_r²SCAN+rVV10_relaxed_to_within_0.01_to_0.2_eV_a_cell": 4, "some_with_other_sites_or_bonds (which needn't be the next lowest)": [{"r²SCAN+rVV10_energy_above_this_one_eV_a_cell": 0.04, "added_atoms": "2 F bonded to 2 Al. Broken bonds of the surface's own: 0."}, {"r²SCAN+rVV10_energy_above_this_one_eV_a_cell": 0.08, "added_atoms": "1 F bonded to 1 Al; 1 F bonded to 2 Al. Broken bonds of the surface's own: 5. New ones: 2."}]}, "structure": {"about": "Relaxed in r²SCAN+rVV10, in Cartesian Å, and without its 40 deepest atoms.", "cell": [[11.281, 0.0, 0.0], [0.0, 7.977, 0.0], [0.0, 0.0, 29.0]], "added": ["F 8.50 3.99 13.64", "F 5.60 0.00 13.64"], "others": ["Al 8.46 3.99 11.97", "Al 5.64 0.00 11.97", "Al 8.53 7.98 11.79", "Al 5.57 3.99 11.79", "Al 2.82 3.99 11.78", "Al 0.00 7.98 11.78", "Al 0.07 3.99 11.76", "Al 2.75 7.98 11.76", "Al 7.05 1.99 10.57", "Al 7.05 5.98 10.57", "Al 9.87 2.03 10.50", "Al 4.23 6.02 10.50", "Al 9.87 5.95 10.50", "Al 4.23 1.96 10.50", "Al 1.41 5.98 10.43", "Al 1.41 1.99 10.43", "Al 5.66 0.00 9.06", "Al 8.45 3.99 9.06", "Al 8.47 7.98 9.04", "Al 5.63 3.99 9.04", "Al 11.27 0.00 9.01", "Al 2.83 3.99 9.01", "Al 0.01 3.99 9.00", "Al 2.81 7.98 9.00"]}, "run_times": ["r²SCAN+rVV10 relaxation of the starting surface in our DFT code, with other functionals' single points (64 atoms): 290 s on 16 vCPUs (AMD EPYC).", "r²SCAN+rVV10 relaxations of a gas in our DFT code, with other functionals' single points, 6 runs (1 to 2 atoms): 29 to 1,851 s each on 8 vCPUs (AMD EPYC, Intel Xeon).", "relaxations with the treatment undone, on the learned potential PET-MAD-S (1.6): 48 s on 32 vCPUs (Intel Xeon).", "r²SCAN+rVV10 relaxations of the surfaces that products leave behind, in our DFT code, with other functionals' single points, 2 runs (63 to 64 atoms): 524 to 539 s each on 32 vCPUs (AMD EPYC, AMD EPYC 9755).", "basin hopping on the learned potentials PET-MAD-XS and PET-MAD-S (1.6), 2 runs (66 atoms): 581 to 733 s each on 16 vCPUs (AMD EPYC).", "r²SCAN+rVV10 relaxations of a coverage's candidates in our DFT code, with other functionals' single points (66 atoms): 2,222 s on 32 vCPUs (Intel Xeon).", "relaxations with a learned potential, and not DFT (66 atoms): 1 s on one shared H100."]}